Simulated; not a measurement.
{"formula": "GaAlO3", "space_group": "Pna2_1", "property": "relaxed structure and formation energy", "method": {"name": "r²SCAN", "program": "dft", "known_error": "On oxides and halides in our tests, it missed measured formation enthalpies by 0.07 eV per atom and volumes by 1% on average. Its competing phases and elements may have used any of our builds. Put on one zero, their energies agreed within 0.13 meV per atom in nine of ten, but about one magnetic run in fifty ended in another state."}, "notes": ["A learned potential took the relaxation's first steps, and DFT finished it. No distortion of lower symmetry was looked for, except any that an order of spins or orbitals brings, so the crystal may be unstable against one.", "The hull is built from a list of measured and predicted phases of these elements, in the same method. Most of those were relaxed by a learned potential and then loosely by DFT, which in a few left the potential's cell as it was.", "A label such as Ga1 counts that element's sites, in the structure's order.", "The formation energy is relative to α-Ga, fcc Al and O₂ molecules.", "The relaxed crystal is itself among the listed phases, one from the Materials Project.", "The gap in r²SCAN is typically 20 to 30% too narrow, by our tests."], "structure": {"cell": {"a": 4.94, "b": 8.513, "c": 9.063}, "sites": [["Ga", "4a", 0.1811, 0.1495, 0], ["Ga", "4a", 0.1848, 0.8421, 0.1862], ["Al", "4a", 0.1787, 0.4659, 0.2016], ["Al", "4a", 0.1888, 0.1576, 0.4093], ["O", "4a", 0.0175, 0.6793, 0.0592], ["O", "4a", 0.0301, 0.3359, 0.0597], ["O", "4a", 0.0372, 0.0126, 0.5605], ["O", "4a", 0.1491, 0.8308, 0.8223], ["O", "4a", 0.1511, 0.5073, 0.7909], ["O", "4a", 0.1685, 0.155, 0.7954]], "relaxed_in": "r²SCAN", "before_relaxation": {"source": "a calculated one from the Materials Project", "space_group": "Pna2_1", "cell": {"a": 4.995, "b": 8.625, "c": 9.16}, "sites": [["Ga", "4a", 0.1825, 0.1494, 0], ["Ga", "4a", 0.1863, 0.8421, 0.1841], ["Al", "4a", 0.1805, 0.4661, 0.2014], ["Al", "4a", 0.1897, 0.1573, 0.407], ["O", "4a", 0.0195, 0.6793, 0.057], ["O", "4a", 0.0322, 0.336, 0.0593], ["O", "4a", 0.0379, 0.0125, 0.5589], ["O", "4a", 0.1486, 0.831, 0.8217], ["O", "4a", 0.1503, 0.508, 0.7886], ["O", "4a", 0.1687, 0.1544, 0.7947]]}}, "values": {"formation_energy_eV_per_atom": -2.668, "energy_above_hull_meV_per_atom": 30, "cohesive_energy_eV_per_atom": 5.66, "band_gap_eV": 4.17, "gap_is_direct": true, "least_direct_gap_eV": 4.17, "density_g_per_cm3": 5.04, "volume_Å3_per_atom": 9.53, "magnetic_order": "none", "dimensions_of_bonding": 3, "is_polar": true, "nearest_neighbours_Å": {"Al–O": 1.8, "Ga–O": 1.81}, "neighbours": {"Ga1": "4 O at 1.81 to 1.86 Å [GaO₄ tetrahedron, angles 104 to 121°]", "Ga2": "6 O (1 at 1.88, 1 at 1.98 and 4 at 2.01 Å) [GaO₆ octahedron, angles 78 to 101°]", "Al1": "6 O (5 at 1.80 to 1.97 and 1 at 2.37 Å) [AlO₆ octahedron, uneven bonds, angles 74 to 103°]", "Al2": "6 O at 1.85 to 2.19 Å [AlO₆ octahedron, uneven bonds, angles 78 to 100°]", "O1": "2 Ga at 1.98 and 2.01 Å and 3 Al (1 at 2.00, 1 at 2.19 and 1 at 2.37 Å)", "O2": "2 Ga at 1.81 and 1.84 Å and 1 Al at 1.85 Å", "O3": "2 Ga at 1.83 and 2.01 Å and 2 Al at 1.94 and 1.99 Å", "O4": "3 Al (1 at 1.80 and 2 at 1.85 Å)", "O5": "2 Al at 1.83 and 1.85 Å and 1 Ga at 1.88 Å", "O6": "3 Ga (1 at 1.86 and 2 at 2.01 Å) and 1 Al at 1.97 Å"}, "shortest_distances_of_other_pairs_Å": {"Ga–Ga": 2.93, "Al–Al": 2.93, "Ga–Al": 2.94}, "lowest_mixture_of_other_formulas": [{"formula": "Al2O3", "space_group": "R-3c", "share_of_atoms": 0.5, "formation_energy_eV_per_atom": -3.308, "structure_is_from": "the Materials Project"}, {"formula": "Ga2O3", "space_group": "C2/m", "share_of_atoms": 0.5, "formation_energy_eV_per_atom": -2.087, "structure_is_from": "the Materials Project"}], "energy_above_that_mixture_meV_per_atom": 30}, "measured": ["Measured on AlGaO3 (alloy, R-3c): band gap 6.45 eV (film, XPS energy-loss onset)."], "notes_on_the_results": {"notes": ["Through its 4 O, Ga1 shares corners with 5 Ga (Ga–O–Ga 108 to 121°) and 5 Al. Through its 6 O, Ga2 shares edges with 2 Ga and 5 Al, and corners with 3 Ga (Ga–O–Ga 108 to 121°) and 2 Al. Through its 6 O, Al1 shares edges with 3 Ga and 1 Al, and corners with 4 Ga and 4 Al (Al–O–Al 123 to 169°). Through its 6 O, Al2 shares edges with 2 Ga and 3 Al, and corners with 3 Ga and 4 Al (Al–O–Al 123 to 169°).", "Another structure of this formula, one from the Materials Project in space group Pna2_1 too, lies 3 meV per atom below the crystal, which counts as a tie, and has nearly the same volume.", "No moments survive from a start with parallel spins.", "The band gap is direct, at Γ."]}, "run_times": {"relaxation_and_ground_state": ["The learned potential PET-MAD, first guess at the structure, which DFT may not use (40 atoms): 17 s on 4 vCPUs (AMD EPYC).", "r²SCAN single point (40 atoms, 24 k-points, spin-polarised): 24 s on 4 vCPUs (AMD EPYC).", "r²SCAN single point (40 atoms, 108 k-points): 18 s on 16 vCPUs (AMD EPYC).", "r²SCAN relaxation (40 atoms, 24 k-points, 4 steps): 14 s on 16 vCPUs (AMD EPYC).", "r²SCAN single point with band energies, 2 runs (40 atoms, 24 k-points): 13 s (bands at 14 k-points) and 32 s (bands at 54 k-points) on 16 vCPUs.", "Together these used 23 vCPU-minutes."]}}